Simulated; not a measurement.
{"formula": "CaMg2NpO6", "space_group": "R3", "property": "refractive index and optical absorption", "method": {"name": "r²SCAN by independent particles, moved to HSE06's gap, without excitons, local fields, phonons or spin–orbit coupling", "program": "dft", "known_error": "We have no test on magnets, and in our tests on 54 other crystals with direct gaps over 1.2 eV, it missed the refractive index measured below the gap by 3% on average."}, "notes": ["In a magnet one shift for all transitions is crude, and those within an ion's own shell, which colour many such crystals, are missing. With Np, spin–orbit coupling could lower the edge by anything from almost nothing to about 1.2 eV, and no value from this spectrum is corrected for that. If p, d or f levels of Np form a band edge, spin–orbit coupling mixes them, which can brighten a weak or forbidden transition, though not one that parity forbids. r²SCAN misplaces the f levels of Np, so the transitions from or to them are unreliable.", "Spin–orbit coupling, which is left out, splits a partly filled f shell, and may change the gap and this spectrum markedly.", "The onsets share the error of HSE06's gap. We have no test on such magnets, and in our tests on four magnetic dioxides of actinides HSE06 missed the measured gap by 0.3 eV on average.", "Coordinates of k are in the reciprocal axes of the conventional cell.", "The remaining notes are on the crystal's structure and ground state.", "A partly filled 5f shell has several states in r²SCAN, and a calculation can end in one that is up to 0.1 eV per atom above the lowest, with another gap and another ranking of the magnetic orders.", "The ground state's moments on neptunium are the spins alone, without the orbital moments that spin–orbit coupling brings. The real moments on neptunium, and their order, may be quite different, or they may vanish.", "r²SCAN puts the filled 5f levels of neptunium too high and the empty ones too low, so the real gap may be much wider than r²SCAN's, as it was by 1.5 to 2 eV in our tests of three dioxides.", "With spin–orbit coupling a gap in r²SCAN is usually too narrow, so it needn't be nearer the real one than the gap without.", "r²SCAN can choose the wrong magnetic order, or give one to a crystal that really has none."], "structure": {"cell": {"a": 5.427, "c": 14.563}, "sites": [["Ca", "3a", 0, 0, 0], ["Mg", "3a", 0, 0, 0.2094], ["Mg", "3a", 0, 0, 0.722], ["Np", "3a", 0, 0, 0.5149], ["O", "9b", -0.0022, 0.3173, 0.1155], ["O", "9b", 0.0679, 0.7054, 0.2739]], "relaxed_in": "r²SCAN", "starting_structure": "a calculated one from the Alexandria database"}, "values": {"refractive_index_at_long_wavelengths": 1.95, "electronic_permittivity": 3.8, "refractive_index_at_589_nm": 1.99, "refractive_index_at_589_nm_by_polarisation": {"across c": 2.0, "along c": 1.98}, "birefringence_at_long_wavelengths": 0.019, "birefringence_at_589_nm": 0.02, "abbe_number": 31, "onset_of_direct_absorption_at_1_per_μm_eV": 4.18, "onset_above_band_gap_eV": 0.07, "onset_of_direct_absorption_at_10_per_μm_eV": 5.07, "direct_absorption_at_589_nm_per_μm": 0, "efficiency_of_an_ideal_solar_cell_0.5_μm_thick_by_direct_absorption_percent": 0.0}, "ground_state": {"method": "r²SCAN", "program": "dft", "energy_above_hull_meV_per_atom": 61, "magnetic_order": "ferromagnetic"}, "notes_on_the_results": {"notes": ["Every transition is moved up by 1.97 eV, which makes the least direct gap 4.18 eV, as in HSE06. The band gap in HSE06 is 4.11 eV, and without phonons nothing is absorbed between the two.", "The transition across r²SCAN's least direct gap, at a point near k = (0.22, 0.06, 0.33), is forbidden or nearly so: its Kane energy 2|p|²/m is under 0.01 eV. No transition at that point up to 3.0 eV higher has a mean Kane energy of 1 eV.", "Up to 11 eV, the mean ε₂, smoothed by 0.1 eV, has peaks of 4.2 at 5.7 eV, 3.9 at 6.9 eV and 4.2 at 8.3 eV."]}, "run_times": {"this_property": ["HSE06 single point with band energies, 2 runs (10 atoms, 4×4×4 k-mesh, bands at 4 k-points, spin-polarised): 90 s to 1.7 min each on 16 vCPUs (Intel Xeon).", "PBEsol+U single point, 2 runs (10 atoms, 25 k-points, spin-polarised): 6 s each on 4 vCPUs (Intel Xeon).", "PBEsol+U search for the lowest filling of the orbitals (10 atoms, 25 k-points, spin-polarised, light settings): 80 s on 4 vCPUs (Intel Xeon).", "r²SCAN single point with independent-particle optics, 2 runs (10 atoms, 392 k-points, spin-polarised): 54 s (1 k-point for the optics, 32 empty bands) and 2.1 min (46 empty bands, k·p interpolation between the k-points) on 16 vCPUs.", "Together these used 1.7 vCPU-hours."]}}